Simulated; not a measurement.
{"fragment": "cyclo[CH(SiCl)CHCHCHCH]", "formula": "SiC5H5Cl", "face": "Mo₃Si(110)", "about": "Part of a network of reactions for the thermal atomic layer deposition of Mo3Si on itself. The slab was cut from the crystal at rev-vdW-DF2's lattice (a = 4.891 Å), and is 6.7 Å thick, with its lowest 44% of atoms held and Si outermost. In rev-vdW-DF2 it had the lowest surface energy of 15 endings of 5 low-index faces that aren't polar, each in its smallest cell, at chemical potentials midway between those of the film's equilibria with its two neighbouring solids. In rev-vdW-DF2's tests of this slab with Cl, CO and an adatom, a finer k-mesh than the energies' moved an energy of adsorption by up to 0.008 eV (0.5%), a wider cell (where the site was the same) by 0.005 eV (0.3%), and more held layers by 0.05 eV (3.1%), where the percentages are of those energies' mean size.", "method": "Plane-wave PAW DFT. rev-vdW-DF2 made the structures and vibrations, from starts that learned potentials proposed, and r²SCAN+rVV10, optB88-vdW and RPBE are single points on those structures. optB88-vdW is close kin to rev-vdW-DF2, so their agreement shows little, and RPBE has no dispersion, so it binds large fragments too weakly. A star marks what is adsorbed. Each fragment is alone in its cell on a clean face, where a film that grows is crowded and rough. Energies are electronic, with no zero-point energy unless they say so. The slab is Mo48Si24, with its lowest 32 atoms held, in a cell of 1.35 nm² by 25 Å, with a dipole correction. Its k-mesh is 2×2 shifted for structures and 3×3 shifted for energies, which are extrapolated from a Gaussian smearing of 0.2 eV. Each energy had a search for lower electronic states. rev-vdW-DF2's also tested for a magnet, and the other methods have spin only where it found one. Free molecules and solids were relaxed in rev-vdW-DF2 too, in cells and meshes of their own, and each method has one cutoff for them and the slab. Atoms count as bonded within 1.22 times the sum of their covalent radii plus 0.1 Å, and hollows of different stacking aren't told apart. Wavenumbers are with the slab held still, so by the reduced mass the stretch of a bond to one of its atoms is too low, by up to about half where that atom is much the lighter.", "search": "The learned potential PET-MAD relaxed 112 starts, which were made by docking it at random sites. It then tried 96 changes to the lowest. Another learned potential relaxed 144 more starts. DFT relaxed 5 of the proposed structures.", "known_errors": ["Against 9 binding energies of H, O and small molecules on Ru, Rh and Ir, derived from measurements, the mean absolute error was 0.33 eV (29% of the mean size) in rev-vdW-DF2, 0.49 (43%) in r²SCAN+rVV10, 0.33 (29%) in optB88-vdW and 0.29 (25%) in RPBE. In rev-vdW-DF2, all of them were too strong. RPBE's error is mostly that of NH₃ and two alkanes, which it binds too weakly or not at all. In rev-vdW-DF2, 7 differences between them of over 0.2 eV (0.61 on average) were 25% off, and 100% had the right sign. So rev-vdW-DF2 missed our pass mark (0.2 eV and 25%, with differences under 50% off and 85% right in sign). Trends between faces are barely tested. No measured case had a halogen, a precursor or a large ligand, or was on Mo or a compound.", "A random 75 early fragments were searched again, about three times as hard and from another seed. In rev-vdW-DF2 that found a state over 0.1 eV lower (3% of a mean formation energy) in 6 of them, by at most 0.8 eV. The larger ones among them had had about 50 to 65 starts on PET-MAD, where later ones have 112."], "first_starts_that_became_something_else_on_PET-MAD": {"[Cl][Si]1[CH]2[CH][CH][CH][CH]21*": 15, "(Cp)* + SiCl*": 3, "cyclo[C(SiCl)CHCHCHCH]* + H*": 2, "cyclo[CCHCH(SiCl)CHCH]* + H*": 2, "others": 1}, "formation_energy_eV": {"reaction": "HCl(g) + SiH4(g) + 5 CH4(g) → cyclo[CH(SiCl)CHCHCHCH]* + 10 H2(g)", "rev-vdW-DF2": 3.52, "r²SCAN+rVV10": 4.26, "optB88-vdW": 3.64, "RPBE": 5.75, "range": "2.23 eV, 52% of their mean size (0.74 eV without RPBE)", "signs": "agree"}, "in_rev-vdW-DF2": {"bonded": "Si to 1 Mo and 1 Si; C to 1 Mo (×2); C to 1 Mo and 1 Si; C to 1 Si", "bonds_to_the_slab_Å": {"Si2–Mo(s)": [2.43], "Si2–Si(s)": [2.56], "C5–Mo(s)": [2.2], "C7–Si(s)": [2.08], "C7–Mo(s)": [2.53], "C9–Mo(s)": [2.22], "C11–Si(s)": [1.95]}, "own_bonds_Å": {"Cl1–Si2": 2.1, "Si2–C3": 1.92, "C3–C5": 1.52, "C5–C7": 1.48, "C7–C9": 1.52, "C3–C11": 1.55, "C9–C11": 1.55}, "bader_charge_e": -1.45, "bader_charges_e": {"Cl1": -0.76, "Si2": 1.33, "C3": -0.61, "C5": -0.23, "C7": -0.5, "C9": -0.25, "C11": -0.58}, "work_function_eV": {"clean": 4.7, "with_it": 4.53}, "d_band_centre_of_the_bonded_atoms_when_clean_eV": -0.28, "largest_move_of_a_slab_atom_Å": 0.24, "poses_and_their_eV_above_it_on_the_structures_mesh": [["Si to 1 Mo and 1 Si; C to 1 Mo (×2); C to 1 Mo and 1 Si; C to 1 Si", 0.0], ["Si to 1 Mo and 1 Si; C to 1 Si; C to 1 Mo (×2); C to 1 Mo and 1 Si", 0.0], ["Cl to 1 Mo; Si to 1 Mo and 1 Si", 0.57], ["Cl to 1 Mo; Si to 2 Mo and 2 Si; C to 1 Si; C to 1 Mo", 0.57]], "structure_Å": "Cl1 0.00 0.00 3.30; Si2 -1.22 0.62 1.71; C3 -2.61 1.72 2.42; H4 -2.61 1.80 3.52; C5 -2.35 3.06 1.75; H6 -1.53 3.67 2.14; C7 -3.66 3.73 1.55; H8 -3.79 4.63 2.18; C9 -4.76 2.69 1.63; H10 -5.53 2.93 2.37; C11 -4.01 1.36 1.86; H12 -4.58 0.65 2.48; Mo(s) -1.46 -0.18 -0.58; Si(s) 0.11 2.03 0.04; Mo(s) -2.24 3.09 -0.45; Si(s) -3.95 4.99 -0.09; Mo(s) -5.47 2.68 -0.48; Si(s) -3.80 0.61 0.08"}, "run_times": ["a search for a fragment's poses with the learned potential PET-MAD (84 atoms): 748 s on 16 vCPUs (AMD EPYC).", "relaxations with a learned potential, and not DFT (84 atoms): 32 s on one shared H100.", "rev-vdW-DF2 relaxation of a slab, 6 runs (72 to 84 atoms): 31 to 857 s each on 16 vCPUs (AMD EPYC, Intel Xeon).", "rev-vdW-DF2 single point on a slab, with a search for lower electronic states, 3 runs (72 to 84 atoms): 15 to 299 s each on 16 vCPUs (AMD EPYC).", "r²SCAN+rVV10 single point on a slab, with a search for lower electronic states, 2 runs (72 to 84 atoms): 108 to 178 s each on 16 vCPUs (AMD EPYC).", "optB88-vdW single point on a slab, with a search for lower electronic states, 2 runs (72 to 84 atoms): 43 to 65 s each on 16 vCPUs (AMD EPYC).", "RPBE single point on a slab, with a search for lower electronic states, 2 runs (72 to 84 atoms): 35 to 44 s each on 16 vCPUs (AMD EPYC).", "rev-vdW-DF2 force constants of an adsorbate by finite differences in the DFT code, 2 runs (84 atoms): 649 to 1,932 s each on 16 vCPUs (AMD EPYC, Intel Xeon)."]}